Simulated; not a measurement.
{"formula": "Ag2In2GeSe6", "space_group": "Cc", "property": "each d shell's own U and V, and the gap and moments with them", "method": {"name": "linear response for U and V, starting from the crystal as relaxed in r²SCAN+rVV10", "program": "dft", "settings": {"element": "Ag"}, "run_in": "PBEsol+U+V", "as_run": ["Linear response in the DFT code, in PBEsol, gives this crystal no U. Ag has a full d shell, with every orbital at least 98% filled, and a full shell barely responds to a shift of its levels, so that a U from it would mean nothing."], "in_general": "U, the repulsion within a d shell, and V, that with the ligands' p shells, come from their occupations' response to shifted levels, self-consistently in PBEsol, on the ground state's structure and magnetic order. A U belongs to its functional and orbitals, here the 2+ ions'. Gaps missed measured ones by 0.7 eV on average. A 3d oxide's valence top can be falsely O p, as in LiCoO₂. The DFT code calculates the states, their responses and each U and V. Our own scripts take means, gaps and orbitals' shares from its outputs, and the middle of any V that it gives only as a range."}, "structure": {"cell": {"a": 12.758, "b": 7.512, "c": 12.707, "beta": 109.69}, "sites": [["Ag", "4a", 0, 0.0906, 0], ["Ag", "4a", 0.2044, 0.2883, 0.6659], ["In", "4a", 0.0231, 0.4051, 0.3102], ["In", "4a", 0.3406, 0.0632, 0.0084], ["Ge", "4a", 0.2747, 0.2364, 0.2502], ["Se", "4a", 0.0135, 0.2612, 0.4942], ["Se", "4a", 0.1953, 0.0082, 0.8072], ["Se", "4a", 0.1967, 0.2666, 0.0567], ["Se", "4a", 0.2305, 0.4863, 0.3374], ["Se", "4a", 0.3941, 0.2347, 0.6217], ["Se", "4a", 0.4674, 0.2455, 0.2949]], "relaxed_in": "r²SCAN+rVV10", "starting_structure": "a measured one from the Crystallography Open Database"}, "values": {"mean_U_by_linear_response_in_eV": null, "mean_V_to_the_ligands_by_linear_response_in_eV": null, "band_gap_by_PBEsol+U+V_in_eV": null, "largest_moment_of_an_atom_by_PBEsol+U+V_in_μB": null, "d_share_of_the_valence-band_top_by_PBEsol+U+V_in_%": null}, "notes_on_the_results": {"notes": ["Linear response in the DFT code, in PBEsol, gives this crystal no U. Ag has a full d shell, with every orbital at least 98% filled, and a full shell barely responds to a shift of its levels, so that a U from it would mean nothing."]}, "run_times": {"this_calculation": ["PBEsol+U+V ground state (22 atoms, 3 k-points): 9 s on 60 vCPUs (AMD EPYC)."]}}